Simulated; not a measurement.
{"formula": "Sc4PdAu2Ga", "space_group": "R-3m", "property": "electron–phonon coupling and superconductivity", "method": {"name": "An attempt at harmonic phonons and their coupling to the electrons by linear response in PBEsol, with spin–orbit coupling", "program": "dft", "known_error": "In our tests on 11 heavy superconductors it gave 0.4 to 3.4 times the measured transition temperatures, and typically 0.8 times."}, "notes": ["The second relaxation has no spin–orbit coupling.", "It's in PBEsol since we don't run r²SCAN's linear response with spin–orbit coupling."], "values": {"electron_phonon_coupling_lambda": null, "superconducting_temperature_K": null}, "structure": {"cell": {"a": 4.748, "c": 23.22}, "sites": [["Sc", "6c", 0, 0, 0.1226], ["Sc", "6c", 0, 0, 0.3731], ["Pd", "3a", 0, 0, 0], ["Au", "6c", 0, 0, 0.2465], ["Ga", "3b", 0, 0, 0.5]], "relaxed_in": "r²SCAN", "starting_structure": "a calculated one from the Alexandria database"}, "ground_state": {"method": "r²SCAN", "program": "dft", "energy_above_hull_meV_per_atom": 10, "magnetic_order": "none"}, "notes_on_the_results": {"notes": ["No value is given. In PBEsol it has an imaginary harmonic phonon, of 3.5i meV at q = (0, 0.5, 1) in the reciprocal axes of the cell that is given. The crystal may distort, or be held by its atoms' own motion, or the functional may be wrong. A mode this small can also come from too few k-points. In that phonon, Au has 40% of the atoms' mean square displacement, Pd 31%, Sc 18% and Ga 11%. That displacement is 100% in the plane of a and b. Of the mean square motion between Au and its nearest neighbours (Sc), 8% is along the bonds and the rest across them. For the linear response, the crystal was first relaxed again in PBEsol, where its volume is 2.5% smaller."]}, "run_times": {"this_property": ["PBEsol single point, 2 runs (8 atoms): 7 s (64 k-points) and 28 s (784 k-points) on 4 vCPUs (Intel Xeon).", "PBEsol relaxation (8 atoms, 256 k-points, 6 steps): 29 s on 4 vCPUs (Intel Xeon).", "PBEsol+SOC DFPT electron–phonon coupling with its ground state, Boltzmann resistivity and Eliashberg equations, stopped early after an imaginary phonon (8 atoms, 128 k-points, 16-point q-mesh): 4.5 min on 60 vCPUs (Intel Xeon).", "Together these used 4.5 vCPU-hours."]}}